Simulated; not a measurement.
{"material": "Ti₂Ga on AlGaN₂(0001)", "family": "contacts to nitride semiconductors", "design": {"semiconductor": "AlGaN2", "face": "(0001)", "contact": "Ti2Ga"}, "name": "Ti₂Ga on AlGaN₂(0001)", "semiconductor": "AlGaN2", "semiconductor_face": "(0001)", "contact": "Ti2Ga", "contact_structure": "relaxed from COD 1522382", "contact_space_group": "P6_3/mmc", "spin": "none, so any magnetic order is left out", "terminating_element": null, "segregated_element": null, "method": "Periodic cells of alternating semiconductor and contact, each with two interfaces and its own orientation of the contact, which takes the strain. The learned potential PET-MAD chose each cell's endings and arrangement. Our DFT code then relaxed all but the semiconductor's middle in r²SCAN (PAW, 480 eV). A barrier joins r²SCAN's Fermi level to the bulk's HSE06 band edges through the electrostatic potential in that middle, with spin–orbit coupling in the valence edge. It is the named face's, and the interface energy is the mean of that face's and the opposite one's. The interface energy is against the bulk semiconductor and the strained contact, whose strain energy is the learned potential's, at the chemical potentials given, which are in the middle of any range that is left free, and against the pure element for any added atoms. That with no reservoir has each cell at the potentials that favour it least, of those that the two crystals allow with the difference between the two mixed elements held as given. A relaxation has settled once its forces are under 0.12 eV/Å and the next step promises under 0.03 eV, or once they are under 0.35 eV/Å and two steps have gained under 0.03 eV.", "check_against_measurements": {"summary": "This method failed its comparison with measurements on such contacts. Against published electron barriers of 13 contacts on GaN and AlN, it was 1.16 eV off (root mean square), though studies of n-type and p-type layers differ by more than that among themselves. Within one study, the difference between two contacts was 1.00 eV off, which is worse than the 0.42 eV of predicting none. AlGaN₂, BN, most compounds and interface energies are unchecked. That comparison came before the search was made to favour stoichiometric faces, and a rerun of most of its cases was still worse than predicting none. The calculated gaps of GaN and AlN are 3.15 and 5.61 eV, against a measured 3.43 (Liu et al., MRS Proceedings) and 6.02 (Physical Review B 82, 075208, 2010). So these values are this method's, and aren't known to be a real contact's.", "properties": {}}, "notes": ["across this face the ordered alloy is a stack of pure planes, and each face is tried with only three of its four endings, so which parent compound's layer the contact meets, and a surplus of up to a plane, needn't be a preference", "on this polar face the barrier is rough, as the potential's slope in the semiconductor's middle is followed in a straight line to the face", "every interface is clean and at 0 K; the search lets the outer 3 to 4 Å of each crystal mix, which for a reactive metal can take up most or all of the contact, as that may be only 11 Å thick", "the search is short and can miss the lowest arrangement, and the barriers have no image lowering or band bending", "the k-mesh is shifted to leave out the zone's centre, so states at a band's very edge aren't sampled; a negative barrier means that the Fermi level lies in the band, and its size is rough", "VASP supplied the band edges' small steps from the k-mesh to the true extrema, and the spin–orbit shift", "the two mixed elements' chemical potentials differ as the energies of formation of AlN and GaN do, or as nearly as the contact allows", "in choosing the cells, any more or less N than a stoichiometric face has was priced at whichever end of the semiconductor's range of chemical potentials favours it least", "AlGaN₂ is an ordered crystal, which stands for the alloy with equal parts", "the search could add or remove outer atoms, so the element that meets the contact needn't be the one that usually ends this face"], "caution": "Some of these results are doubtful; see the notes after them.", "electron_barrier_eV": 0.38, "hole_barrier_eV": 3.8, "hse06_band_gap_eV": 4.18, "interface_energy_J_per_m2": -0.52, "interface_energy_with_no_reservoir_J_per_m2": 0.45, "values_are": "means over the cells", "cells_without_a_result": 0, "barrier_standard_error_eV": 0.44, "barrier_standard_error_is": "from these cells' scatter", "chemical_potentials_against_the_elements_eV": {"Al": -2.6, "Ga": -0.65, "N": -0.65, "Ti": -0.37}, "cells": [{"contact_face": "(10-10)", "contact_strains_percent": [-0.1, -6.8], "area_angstrom2": 68.5, "formula": "Al32Ga55N74Ti49", "electron_barrier_eV": -0.06, "hole_barrier_eV": 4.25, "interface_energy_J_per_m2": -0.6, "rough_electron_barrier_at_the_opposite_face_eV": 1.34, "k_mesh": [6, 2, 1], "largest_force_eV_per_angstrom": 0.094, "relaxation_settled": true, "thickest_mixed_layer_angstrom": 1.5, "contact_atoms": 72, "contact_atoms_over_3.6_angstrom_from_the_semiconductors": 41, "structure_from_the_learned_potential": {"lattice_angstrom": [[0.0, 5.448, 0.0], [-12.582, 0.0, 0.0], [1.526, 0.907, 38.435]], "species": ["Ti", "Ti", "Ti", "Ti", "Ti", "Ti", "Ga", "Ga", "Ga", "N", "N", "Ti", "Ti", "Ti", "Ga", "Ga", "Ti", "Ti", "N", "N", "N", "N", "N", "N", "N", "N", "Ga", "Ga", "Ga", "Ga", "Ga", "Ga", "Ga", "Ga", "N", "N", "N", "N", "N", "N", "N", "N", "Al", "Al", "Al", "Al", "Al", "Al", "Al", "Al", "N", "N", "N", "N", "N", "N", "N", "N", "Ga", "Ga", "Ga", "Ga", "Ga", "Ga", "Ga", "Ga", "N", "N", "N", "N", "N", "N", "N", "N", "Al", "Al", "Al", "Al", "Al", "Al", "Al", "Al", "N", "N", "N", "N", "N", "N", "N", "N", "Ga", "Ga", "Ga", "Ga", "Ga", "Ga", "Ga", "Ga", "N", "N", "N", "N", "N", "N", "N", "N", "Al", "Al", "Al", "Al", "Al", "Al", "Al", "Al", "N", "N", "N", "N", "N", "N", "N", "N", "Ga", "Ga", "Ga", "Ga", "Ga", "Ga", "Ga", "Ga", "Al", "Al", "Al", "Al", "Al", "N", "N", "N", "N", "N", "N", "N", "N", "Al", "Al", "Al", "Ti", "N", "N", "N", "Ti", "Ti", "N", "N", "N", "Ti", "Ti", "N", "N", "Ti", "Ti", "Ti", "Ti", "Ga", "Ga", "Ti", "Ti", "Ga", "Ti", "Ti", "Ti", "Ga", "Ga", "Ga", "Ti", "Ti", "Ti", "Ti", "Ti", "Ti", "Ga", "Ga", "Ga", "Ti", "Ti", "Ti", "Ti", "Ti", "Ti", "Ga", "Ga", "Ga", "Ti", "Ti", "Ti", "Ti", "Ti", "Ti", "Ga", "Ga", "Ga", "Ti", "Ti", "Ti", "Ti", "Ti", "Ti", "Ga", "Ga", "Ga"], "cartesian_positions_angstrom": [[-12.072, 4.387, -15.061], [-3.579, 4.341, -15.024], [-3.608, 1.606, -14.813], [-7.769, 1.586, -14.552], [-7.768, 4.356, -14.513], [-12.091, 1.674, -14.627], [-1.546, 0.342, -13.852], [-9.988, 0.26, -13.684], [-5.661, 0.265, -13.643], [-3.379, 3.187, -13.41], [-12.288, 3.328, -13.298], [-1.57, 2.87, -12.742], [-10.5, 2.853, -12.641], [-5.086, 2.892, -12.642], [-7.82, 2.978, -12.327], [-3.518, 0.155, -12.448], [-12.186, 5.156, -12.396], [-7.879, 0.271, -11.874], [-1.572, 2.735, -10.702], [-10.932, 2.721, -10.631], [-4.78, 2.731, -10.64], [-3.217, 0.003, -10.552], [-6.42, 5.442, -10.495], [-12.532, 5.446, -10.5], [-9.317, 5.438, -10.467], [-7.856, 2.686, -10.378], [-12.558, 1.861, -9.953], [-1.594, 4.55, -9.936], [-3.162, 1.859, -9.949], [-4.802, 4.545, -9.894], [-10.917, 4.527, -9.853], [-6.262, 1.792, -9.792], [-9.45, 1.792, -9.776], [-7.858, 4.45, -9.612], [0.002, 1.838, -7.988], [-1.582, 4.547, -7.987], [-3.147, 1.831, -7.988], [-4.731, 4.538, -7.941], [-10.995, 4.536, -7.922], [-6.277, 1.806, -7.864], [-9.444, 1.808, -7.853], [-7.861, 4.518, -7.747], [-0.008, 0.012, -7.374], [-3.148, 0.01, -7.366], [-1.574, 2.735, -7.365], [-4.702, 2.731, -7.317], [-11.025, 2.726, -7.307], [-6.267, 5.444, -7.259], [-9.454, 5.444, -7.251], [-7.86, 2.688, -7.236], [-9.45, -0.002, -5.395], [-11.022, 2.726, -5.435], [-6.278, 5.447, -5.399], [-7.863, 2.708, -5.384], [-3.143, 5.455, -5.475], [-4.707, 2.728, -5.441], [-0.008, 0.006, -5.479], [-1.574, 2.728, -5.475], [-11.031, 4.541, -4.751], [-12.594, 1.814, -4.764], [-7.863, 4.54, -4.741], [-9.452, 1.817, -4.737], [-4.7, 4.541, -4.751], [-6.275, 1.817, -4.739], [-1.574, 4.543, -4.775], [-3.136, 1.816, -4.765], [-11.009, 4.54, -2.798], [-12.582, 1.816, -2.798], [-7.864, 4.54, -2.798], [-9.436, 1.816, -2.798], [-4.718, 4.54, -2.798], [-6.291, 1.816, -2.798], [-1.573, 4.54, -2.798], [-3.145, 1.816, -2.798], [-9.436, 0.0, -2.226], [-11.009, 2.724, -2.226], [-6.291, 5.448, -2.226], [-7.864, 2.724, -2.226], [-3.145, 5.448, -2.226], [-4.718, 2.724, -2.226], [0.0, 0.0, -2.226], [-1.573, 2.724, -2.226], [-9.436, 0.0, -0.334], [-11.009, 2.724, -0.334], [-6.291, 5.448, -0.334], [-7.864, 2.724, -0.334], [-3.145, 5.448, -0.334], [-4.718, 2.724, -0.334], [0.0, 0.0, -0.334], [-1.573, 2.724, -0.334], [-11.009, 4.54, 0.334], [-12.582, 1.816, 0.334], [-7.864, 4.54, 0.334], [-9.436, 1.816, 0.334], [-4.718, 4.54, 0.334], [-6.291, 1.816, 0.334], [-1.573, 4.54, 0.334], [-3.145, 1.816, 0.334], [-11.009, 4.54, 2.3], [-12.582, 1.816, 2.3], [-7.864, 4.54, 2.3], [-9.436, 1.816, 2.3], [-4.718, 4.54, 2.3], [-6.291, 1.816, 2.3], [-1.573, 4.54, 2.3], [-3.145, 1.816, 2.3], [-9.436, 0.0, 2.872], [-11.009, 2.724, 2.872], [-6.291, 5.448, 2.872], [-7.864, 2.724, 2.872], [-3.145, 5.448, 2.872], [-4.718, 2.724, 2.872], [0.0, 0.0, 2.872], [-1.573, 2.724, 2.872], [-9.479, 0.002, 4.787], [-11.023, 2.729, 4.788], [-6.293, 5.46, 4.968], [-7.915, 2.711, 4.755], [-3.106, 5.449, 4.787], [-4.669, 2.711, 4.754], [-0.002, 0.006, 4.816], [-1.562, 2.729, 4.788], [-11.038, 4.523, 5.462], [-12.583, 1.824, 5.456], [-7.976, 4.494, 5.356], [-9.493, 1.802, 5.43], [-4.608, 4.494, 5.356], [-6.292, 1.965, 5.317], [-1.546, 4.523, 5.462], [-3.09, 1.802, 5.43], [-6.292, 0.08, 7.046], [-7.936, 2.647, 7.937], [-4.647, 2.646, 7.937], [-1.559, 2.694, 8.085], [-11.024, 2.694, 8.086], [-6.292, 1.893, 7.318], [-0.0, 1.826, 7.455], [-9.476, 1.783, 7.415], [-3.107, 1.782, 7.414], [-4.767, 4.509, 7.401], [-7.817, 4.51, 7.4], [-1.596, 4.51, 7.478], [-10.988, 4.51, 7.48], [-0.001, 0.006, 7.969], [-3.192, -0.022, 8.002], [-9.392, -0.022, 8.003], [-6.29, 4.1, 9.295], [-3.316, 0.04, 9.842], [-9.27, 0.041, 9.843], [-0.003, 0.079, 9.835], [-10.91, 4.666, 10.419], [-1.676, 4.664, 10.418], [-4.851, 2.897, 9.833], [-7.73, 2.9, 9.832], [-6.294, 5.446, 10.503], [-3.39, 1.845, 10.644], [-9.191, 1.847, 10.642], [-1.614, 2.721, 10.053], [-10.972, 2.722, 10.056], [-12.584, 1.791, 10.792], [-6.289, 1.834, 11.04], [-4.539, 4.617, 11.38], [-8.047, 4.616, 11.379], [-2.215, 0.44, 12.724], [-10.361, 0.44, 12.726], [-1.902, 3.181, 12.636], [-10.678, 3.178, 12.633], [-6.289, 3.433, 13.071], [-4.456, 1.533, 13.514], [-8.124, 1.534, 13.522], [-12.579, 1.223, 13.845], [-4.033, 4.147, 14.095], [-8.545, 4.15, 14.089], [-12.581, 3.859, 14.295], [-2.159, 2.445, 15.327], [-6.286, 2.509, 15.527], [-10.419, 2.441, 15.331], [-2.029, 5.178, 15.44], [-6.286, 5.29, 15.108], [-10.548, 5.18, 15.443], [-12.591, 1.098, 16.641], [-4.203, 1.092, 16.41], [-8.36, 1.091, 16.431], [-12.578, 3.768, 16.863], [-4.238, 3.84, 16.767], [-8.341, 3.84, 16.747], [-2.182, 1.103, 18.045], [-6.261, 1.004, 17.949], [-10.418, 1.094, 18.018], [-2.141, 3.829, 18.228], [-6.284, 3.768, 18.293], [-10.435, 3.819, 18.232], [-4.257, 2.44, 19.458], [-8.328, 2.411, 19.361], [-12.563, 2.464, 19.444], [-4.244, 5.145, 19.52], [-8.342, 5.156, 19.455], [-12.565, 5.172, 19.472], [-2.161, 1.079, 20.696], [-6.298, 1.05, 20.622], [-10.405, 1.048, 20.664], [-2.173, 3.784, 20.883], [-6.405, 3.762, 21.06], [-10.274, 3.75, 20.941], [-4.284, 1.169, 22.157], [-8.303, 1.234, 22.127], [-12.575, 1.25, 21.992], [-4.237, 3.88, 22.472], [-8.35, 3.91, 22.798], [-12.554, 3.909, 22.159]]}, "structure_relaxed_in_r2scan": {"lattice_angstrom": [[0.0, 5.448, 0.0], [-12.582, 0.0, 0.0], [1.556, 0.925, 38.505]], "species": ["Ti", "Ti", "Ti", "Ti", "Ti", "Ti", "Ga", "Ga", "Ga", "N", "N", "Ti", "Ti", "Ti", "Ga", "Ga", "Ti", "Ti", "N", "N", "N", "N", "N", "N", "N", "N", "Ga", "Ga", "Ga", "Ga", "Ga", "Ga", "Ga", "Ga", "N", "N", "N", "N", "N", "N", "N", "N", "Al", "Al", "Al", "Al", "Al", "Al", "Al", "Al", "N", "N", "N", "N", "N", "N", "N", "N", "Ga", "Ga", "Ga", "Ga", "Ga", "Ga", "Ga", "Ga", "N", "N", "N", "N", "N", "N", "N", "N", "Al", "Al", "Al", "Al", "Al", "Al", "Al", "Al", "N", "N", "N", "N", "N", "N", "N", "N", "Ga", "Ga", "Ga", "Ga", "Ga", "Ga", "Ga", "Ga", "N", "N", "N", "N", "N", "N", "N", "N", "Al", "Al", "Al", "Al", "Al", "Al", "Al", "Al", "N", "N", "N", "N", "N", "N", "N", "N", "Ga", "Ga", "Ga", "Ga", "Ga", "Ga", "Ga", "Ga", "Al", "Al", "Al", "Al", "Al", "N", "N", "N", "N", "N", "N", "N", "N", "Al", "Al", "Al", "Ti", "N", "N", "N", "Ti", "Ti", "N", "N", "N", "Ti", "Ti", "N", "N", "Ti", "Ti", "Ti", "Ti", "Ga", "Ga", "Ti", "Ti", "Ga", "Ti", "Ti", "Ti", "Ga", "Ga", "Ga", "Ti", "Ti", "Ti", "Ti", "Ti", "Ti", "Ga", "Ga", "Ga", "Ti", "Ti", "Ti", "Ti", "Ti", "Ti", "Ga", "Ga", "Ga", "Ti", "Ti", "Ti", "Ti", "Ti", "Ti", "Ga", "Ga", "Ga", "Ti", "Ti", "Ti", "Ti", "Ti", "Ti", "Ga", "Ga", "Ga"], "cartesian_positions_angstrom": [[-12.095, 4.338, -15.074], [-3.594, 4.339, -14.99], [-3.593, 1.573, -14.825], [-7.84, 1.538, -14.466], [-7.808, 4.344, -14.441], [-12.093, 1.589, -14.709], [-1.532, 0.271, -13.825], [-10.052, 0.199, -13.627], [-5.675, 0.256, -13.601], [-3.446, 3.069, -13.408], [-12.25, 3.187, -13.339], [-1.571, 2.885, -12.824], [-10.476, 2.864, -12.639], [-5.163, 2.944, -12.659], [-7.83, 2.948, -12.298], [-3.507, 0.022, -12.444], [-12.24, 4.968, -12.365], [-7.87, 0.234, -11.918], [-1.576, 2.733, -10.712], [-10.932, 2.726, -10.601], [-4.786, 2.735, -10.63], [-3.218, 0.01, -10.529], [-6.412, 5.438, -10.417], [-12.524, 5.435, -10.456], [-9.302, 5.432, -10.388], [-7.856, 2.705, -10.316], [-12.566, 1.853, -9.992], [-1.59, 4.544, -9.971], [-3.162, 1.867, -9.982], [-4.802, 4.542, -9.9], [-10.905, 4.531, -9.859], [-6.264, 1.79, -9.798], [-9.446, 1.787, -9.783], [-7.851, 4.467, -9.588], [-0.005, 1.841, -7.969], [-1.583, 4.548, -7.97], [-3.146, 1.83, -7.974], [-4.73, 4.535, -7.911], [-10.994, 4.53, -7.888], [-6.273, 1.812, -7.829], [-9.446, 1.813, -7.819], [-7.859, 4.523, -7.7], [-0.006, 0.013, -7.4], [-3.146, 0.007, -7.385], [-1.576, 2.738, -7.383], [-4.698, 2.73, -7.324], [-11.029, 2.723, -7.316], [-6.264, 5.447, -7.266], [-9.455, 5.447, -7.26], [-7.859, 2.69, -7.242], [-9.449, -0.003, -5.378], [-11.023, 2.725, -5.417], [-6.274, 5.446, -5.382], [-7.862, 2.706, -5.366], [-3.14, 5.457, -5.463], [-4.703, 2.728, -5.424], [-0.008, 0.007, -5.47], [-1.574, 2.729, -5.464], [-11.032, 4.542, -4.766], [-12.595, 1.813, -4.778], [-7.862, 4.538, -4.756], [-9.452, 1.816, -4.749], [-4.696, 4.541, -4.764], [-6.272, 1.817, -4.75], [-1.572, 4.544, -4.791], [-3.133, 1.816, -4.777], [-11.009, 4.54, -2.798], [-12.582, 1.816, -2.798], [-7.864, 4.54, -2.798], [-9.436, 1.816, -2.798], [-4.718, 4.54, -2.798], [-6.291, 1.816, -2.798], [-1.573, 4.54, -2.798], [-3.145, 1.816, -2.798], [-9.436, 0.0, -2.226], [-11.009, 2.724, -2.226], [-6.291, 5.448, -2.226], [-7.864, 2.724, -2.226], [-3.145, 5.448, -2.226], [-4.718, 2.724, -2.226], [0.0, 0.0, -2.226], [-1.573, 2.724, -2.226], [-9.436, 0.0, -0.334], [-11.009, 2.724, -0.334], [-6.291, 5.448, -0.334], [-7.864, 2.724, -0.334], [-3.145, 5.448, -0.334], [-4.718, 2.724, -0.334], [0.0, 0.0, -0.334], [-1.573, 2.724, -0.334], [-11.009, 4.54, 0.334], [-12.582, 1.816, 0.334], [-7.864, 4.54, 0.334], [-9.436, 1.816, 0.334], [-4.718, 4.54, 0.334], [-6.291, 1.816, 0.334], [-1.573, 4.54, 0.334], [-3.145, 1.816, 0.334], [-11.009, 4.54, 2.3], [-12.582, 1.816, 2.3], [-7.864, 4.54, 2.3], [-9.436, 1.816, 2.3], [-4.718, 4.54, 2.3], [-6.291, 1.816, 2.3], [-1.573, 4.54, 2.3], [-3.145, 1.816, 2.3], [-9.436, 0.0, 2.872], [-11.009, 2.724, 2.872], [-6.291, 5.448, 2.872], [-7.864, 2.724, 2.872], [-3.145, 5.448, 2.872], [-4.718, 2.724, 2.872], [0.0, 0.0, 2.872], [-1.573, 2.724, 2.872], [-9.448, -0.003, 4.772], [-11.011, 2.724, 4.769], [-6.291, 5.459, 4.82], [-7.889, 2.726, 4.753], [-3.134, 5.446, 4.77], [-4.694, 2.727, 4.752], [0.0, -0.006, 4.779], [-1.57, 2.725, 4.769], [-11.018, 4.53, 5.465], [-12.581, 1.814, 5.444], [-7.903, 4.525, 5.41], [-9.463, 1.806, 5.441], [-4.679, 4.526, 5.408], [-6.291, 1.891, 5.361], [-1.564, 4.532, 5.464], [-3.119, 1.807, 5.438], [-6.29, 0.147, 7.536], [-7.952, 2.684, 7.992], [-4.632, 2.689, 7.989], [-1.554, 2.702, 8.032], [-11.027, 2.7, 8.042], [-6.291, 1.946, 7.326], [0.001, 1.812, 7.394], [-9.462, 1.787, 7.398], [-3.122, 1.791, 7.394], [-4.736, 4.534, 7.398], [-7.845, 4.531, 7.402], [-1.585, 4.527, 7.433], [-10.998, 4.523, 7.434], [0.001, 0.007, 7.996], [-3.163, -0.009, 8.051], [-9.421, -0.015, 8.052], [-6.296, 4.062, 9.444], [-3.265, 0.029, 9.898], [-9.324, 0.015, 9.899], [0.003, 0.063, 9.863], [-10.944, 4.585, 10.53], [-1.639, 4.59, 10.515], [-4.79, 2.868, 9.891], [-7.796, 2.859, 9.893], [-6.294, 5.395, 10.678], [-3.304, 1.847, 10.711], [-9.273, 1.831, 10.715], [-1.574, 2.698, 9.916], [-11.006, 2.694, 9.933], [-12.589, 1.816, 10.733], [-6.29, 1.824, 11.058], [-4.459, 4.612, 11.432], [-8.12, 4.597, 11.429], [-2.182, 0.552, 12.806], [-10.35, 0.475, 12.822], [-1.882, 3.302, 12.789], [-10.658, 3.232, 12.787], [-6.299, 3.476, 13.11], [-4.515, 1.541, 13.528], [-8.085, 1.546, 13.624], [-12.553, 1.254, 14.033], [-4.066, 4.169, 14.183], [-8.524, 4.171, 14.179], [-12.541, 3.907, 14.404], [-2.146, 2.485, 15.384], [-6.287, 2.483, 15.582], [-10.395, 2.488, 15.477], [-1.991, 5.228, 15.498], [-6.309, 5.308, 15.254], [-10.539, 5.254, 15.565], [-12.631, 1.166, 16.801], [-4.173, 1.076, 16.318], [-8.338, 1.127, 16.634], [-12.588, 3.83, 16.95], [-4.223, 3.821, 16.839], [-8.316, 3.862, 16.816], [-2.309, 1.128, 18.139], [-6.09, 1.09, 18.014], [-10.449, 1.146, 18.147], [-2.152, 3.855, 18.333], [-6.26, 3.832, 18.356], [-10.426, 3.866, 18.311], [-4.242, 2.545, 19.639], [-8.307, 2.437, 19.464], [-12.578, 2.498, 19.524], [-4.253, 5.14, 19.66], [-8.297, 5.279, 19.449], [-12.575, 5.224, 19.561], [-2.175, 1.115, 20.826], [-6.285, 1.127, 20.667], [-10.375, 1.145, 20.793], [-2.15, 3.827, 20.989], [-6.443, 3.845, 21.113], [-10.203, 3.864, 20.981], [-4.343, 1.137, 22.286], [-8.238, 1.169, 22.234], [-12.567, 1.233, 22.102], [-4.267, 3.859, 22.578], [-8.33, 3.871, 22.877], [-12.514, 3.893, 22.225]]}}, {"contact_face": "(10-10)", "contact_strains_percent": [4.8, -0.1], "area_angstrom2": 51.4, "formula": "Al24Ga37N56Ti31", "electron_barrier_eV": 0.82, "hole_barrier_eV": 3.36, "interface_energy_J_per_m2": -0.43, "rough_electron_barrier_at_the_opposite_face_eV": 1.26, "k_mesh": [6, 4, 1], "largest_force_eV_per_angstrom": 0.099, "relaxation_settled": true, "thickest_mixed_layer_angstrom": 2.0, "contact_atoms": 44, "contact_atoms_over_3.6_angstrom_from_the_semiconductors": 20, "structure_from_the_learned_potential": {"lattice_angstrom": [[0.0, 5.448, 0.0], [-9.436, 0.0, 0.0], [2.174, -1.979, 35.97]], "species": ["Ti", "Ga", "Ti", "Ga", "N", "Ti", "N", "Ti", "Ti", "Ti", "Ga", "Ti", "N", "N", "N", "N", "N", "N", "Ga", "Ga", "Ga", "Ga", "Ga", "Ga", "N", "N", "N", "N", "N", "N", "Al", "Al", "Al", "Al", "Al", "Al", "N", "N", "N", "N", "N", "N", "Ga", "Ga", "Ga", "Ga", "Ga", "Ga", "N", "N", "N", "N", "N", "N", "Al", "Al", "Al", "Al", "Al", "Al", "N", "N", "N", "N", "N", "N", "Ga", "Ga", "Ga", "Ga", "Ga", "Ga", "N", "N", "N", "N", "N", "N", "Al", "Al", "Al", "Al", "Al", "Al", "N", "N", "N", "N", "N", "N", "Ga", "Ga", "Ga", "Ga", "Ga", "Ga", "Al", "Al", "N", "N", "N", "N", "N", "Al", "N", "Al", "Al", "Al", "Ti", "N", "N", "Ti", "N", "N", "N", "Ti", "Ti", "Ti", "Ti", "N", "Ti", "Ga", "Ti", "Ga", "Ti", "Ga", "Ti", "Ga", "Ti", "Ti", "Ti", "Ti", "Ti", "Ti", "Ga", "Ga", "Ga", "Ga", "Ti", "Ti", "Ti", "Ti", "Ti", "Ti", "Ti", "Ti", "Ga", "Ga"], "cartesian_positions_angstrom": [[-1.203, 3.932, -14.752], [-1.394, 1.203, -14.627], [-5.872, 4.273, -14.459], [-6.278, 1.651, -14.344], [-4.787, 4.454, -12.805], [-8.359, 3.003, -12.703], [-0.886, 4.06, -12.802], [-2.953, 5.099, -12.621], [-4.529, 2.624, -12.459], [-9.278, 0.197, -12.528], [-6.541, 5.415, -12.302], [-1.741, 2.42, -12.297], [-7.892, 2.765, -10.678], [-3.094, 5.422, -10.615], [-4.73, 2.683, -10.494], [-9.406, 0.036, -10.529], [-6.28, 0.018, -10.411], [-1.602, 2.686, -10.379], [-4.683, 4.53, -9.878], [-6.349, 1.854, -9.862], [-1.535, 4.544, -9.854], [-7.868, 4.532, -9.834], [-9.401, 1.832, -9.835], [-3.178, 1.75, -9.796], [-4.705, 4.539, -7.924], [-6.311, 1.832, -7.917], [-1.567, 4.548, -7.911], [-7.867, 4.531, -7.903], [-9.418, 1.819, -7.904], [-3.159, 1.794, -7.882], [-6.286, 0.005, -7.332], [-1.572, 2.723, -7.326], [-4.73, 2.726, -7.315], [-9.433, 0.002, -7.306], [-3.144, 5.433, -7.292], [-7.864, 2.728, -7.286], [-6.29, 5.45, -5.448], [-7.865, 2.727, -5.418], [-3.146, 5.443, -5.423], [-4.722, 2.725, -5.437], [-0.001, 0.002, -5.431], [-1.575, 2.724, -5.445], [-7.861, 4.546, -4.752], [-9.441, 1.818, -4.751], [-4.722, 4.54, -4.752], [-6.29, 1.815, -4.752], [-1.571, 4.537, -4.751], [-3.147, 1.817, -4.756], [-7.864, 4.54, -2.798], [-9.436, 1.816, -2.798], [-4.718, 4.54, -2.798], [-6.291, 1.816, -2.798], [-1.573, 4.54, -2.798], [-3.145, 1.816, -2.798], [-6.291, 5.448, -2.226], [-7.864, 2.724, -2.226], [-3.145, 5.448, -2.226], [-4.718, 2.724, -2.226], [0.0, 0.0, -2.226], [-1.573, 2.724, -2.226], [-6.291, 5.448, -0.334], [-7.864, 2.724, -0.334], [-3.145, 5.448, -0.334], [-4.718, 2.724, -0.334], [0.0, 0.0, -0.334], [-1.573, 2.724, -0.334], [-7.864, 4.54, 0.334], [-9.436, 1.816, 0.334], [-4.718, 4.54, 0.334], [-6.291, 1.816, 0.334], [-1.573, 4.54, 0.334], [-3.145, 1.816, 0.334], [-7.864, 4.54, 2.3], [-9.436, 1.816, 2.3], [-4.718, 4.54, 2.3], [-6.291, 1.816, 2.3], [-1.573, 4.54, 2.3], [-3.145, 1.816, 2.3], [-6.291, 5.448, 2.872], [-7.864, 2.724, 2.872], [-3.145, 5.448, 2.872], [-4.718, 2.724, 2.872], [0.0, 0.0, 2.872], [-1.573, 2.724, 2.872], [-6.294, 5.452, 4.773], [-7.876, 2.73, 4.767], [-3.131, 5.44, 4.79], [-4.713, 2.73, 4.766], [-0.013, -0.008, 4.791], [-1.573, 2.729, 4.807], [-7.866, 4.542, 5.416], [-9.428, 1.806, 5.41], [-4.718, 4.546, 5.406], [-6.296, 1.834, 5.388], [-1.571, 4.54, 5.453], [-3.156, 1.808, 5.406], [-6.288, 0.073, 7.873], [-1.575, 2.6, 7.914], [-6.299, 1.868, 7.336], [0.021, 1.783, 7.392], [-3.17, 1.786, 7.385], [-7.858, 4.554, 7.391], [-4.719, 4.559, 7.376], [-7.874, 2.738, 7.953], [-1.567, 4.529, 7.597], [-4.722, 2.744, 7.925], [-9.361, 0.022, 8.043], [-3.212, 5.467, 8.029], [-6.306, 3.829, 10.342], [-7.898, 2.754, 9.839], [-4.755, 2.783, 9.792], [-1.549, 4.235, 9.926], [-3.147, 5.38, 9.978], [0.038, -0.067, 10.004], [-6.281, 0.217, 9.733], [-4.628, 1.039, 10.742], [-7.831, 0.972, 10.692], [-8.782, 3.768, 11.286], [-3.807, 3.769, 11.238], [-3.204, 2.048, 11.94], [-1.664, 0.921, 11.355], [-1.543, 3.432, 12.663], [-6.336, 4.872, 12.904], [-6.387, 2.173, 12.732], [-3.879, 2.096, 13.753], [-8.987, 5.044, 13.682], [-8.787, 2.264, 13.773], [-3.736, 4.853, 13.812], [-1.607, 3.582, 15.332], [-6.319, 3.512, 15.232], [-1.6, 0.906, 15.163], [-6.34, 0.904, 15.224], [-8.697, 4.996, 16.297], [-3.944, 5.001, 16.399], [-8.67, 2.257, 16.38], [-3.962, 2.257, 16.434], [-1.6, 4.951, 17.774], [-6.31, 4.949, 17.678], [-1.604, 2.188, 17.673], [-6.308, 2.206, 17.745], [-3.909, 3.669, 19.018], [-8.647, 3.616, 18.821], [-3.922, 0.905, 18.986], [-8.697, 0.793, 18.844], [-1.632, 5.139, 20.463], [-6.339, 5.121, 20.276], [-1.44, 2.396, 20.199], [-6.086, 2.374, 20.332]]}, "structure_relaxed_in_r2scan": {"lattice_angstrom": [[0.0, 5.448, 0.0], [-9.436, 0.0, 0.0], [2.097, -1.934, 35.965]], "species": ["Ti", "Ga", "Ti", "Ga", "N", "Ti", "N", "Ti", "Ti", "Ti", "Ga", "Ti", "N", "N", "N", "N", "N", "N", "Ga", "Ga", "Ga", "Ga", "Ga", "Ga", "N", "N", "N", "N", "N", "N", "Al", "Al", "Al", "Al", "Al", "Al", "N", "N", "N", "N", "N", "N", "Ga", "Ga", "Ga", "Ga", "Ga", "Ga", "N", "N", "N", "N", "N", "N", "Al", "Al", "Al", "Al", "Al", "Al", "N", "N", "N", "N", "N", "N", "Ga", "Ga", "Ga", "Ga", "Ga", "Ga", "N", "N", "N", "N", "N", "N", "Al", "Al", "Al", "Al", "Al", "Al", "N", "N", "N", "N", "N", "N", "Ga", "Ga", "Ga", "Ga", "Ga", "Ga", "Al", "Al", "N", "N", "N", "N", "N", "Al", "N", "Al", "Al", "Al", "Ti", "N", "N", "Ti", "N", "N", "N", "Ti", "Ti", "Ti", "Ti", "N", "Ti", "Ga", "Ti", "Ga", "Ti", "Ga", "Ti", "Ga", "Ti", "Ti", "Ti", "Ti", "Ti", "Ti", "Ga", "Ga", "Ga", "Ga", "Ti", "Ti", "Ti", "Ti", "Ti", "Ti", "Ti", "Ti", "Ga", "Ga"], "cartesian_positions_angstrom": [[-1.236, 3.979, -14.761], [-1.32, 1.24, -14.602], [-5.92, 4.301, -14.396], [-6.181, 1.654, -14.351], [-4.765, 4.44, -12.779], [-8.383, 3.018, -12.698], [-0.916, 4.065, -12.798], [-2.961, 5.107, -12.644], [-4.506, 2.609, -12.478], [-9.297, 0.178, -12.52], [-6.512, 5.447, -12.29], [-1.72, 2.407, -12.278], [-7.895, 2.755, -10.653], [-3.095, 5.42, -10.588], [-4.732, 2.677, -10.49], [-9.407, 0.029, -10.504], [-6.278, 0.021, -10.388], [-1.604, 2.695, -10.348], [-4.677, 4.524, -9.895], [-6.346, 1.86, -9.867], [-1.542, 4.55, -9.851], [-7.867, 4.524, -9.849], [-9.405, 1.83, -9.849], [-3.183, 1.75, -9.809], [-4.706, 4.536, -7.908], [-6.311, 1.834, -7.897], [-1.569, 4.55, -7.883], [-7.868, 4.53, -7.888], [-9.422, 1.818, -7.882], [-3.161, 1.795, -7.864], [-6.286, 0.004, -7.343], [-1.574, 2.722, -7.332], [-4.729, 2.726, -7.319], [-9.433, 0.002, -7.31], [-3.147, 5.434, -7.298], [-7.867, 2.727, -7.292], [-6.289, 5.449, -5.439], [-7.865, 2.726, -5.407], [-3.146, 5.443, -5.41], [-4.722, 2.724, -5.424], [0.001, 0.001, -5.418], [-1.575, 2.722, -5.431], [-7.86, 4.545, -4.76], [-9.441, 1.817, -4.758], [-4.723, 4.539, -4.76], [-6.291, 1.813, -4.76], [-1.571, 4.536, -4.76], [-3.147, 1.816, -4.764], [-7.864, 4.54, -2.798], [-9.436, 1.816, -2.798], [-4.718, 4.54, -2.798], [-6.291, 1.816, -2.798], [-1.573, 4.54, -2.798], [-3.145, 1.816, -2.798], [-6.291, 5.448, -2.226], [-7.864, 2.724, -2.226], [-3.145, 5.448, -2.226], [-4.718, 2.724, -2.226], [0.0, 0.0, -2.226], [-1.573, 2.724, -2.226], [-6.291, 5.448, -0.334], [-7.864, 2.724, -0.334], [-3.145, 5.448, -0.334], [-4.718, 2.724, -0.334], [0.0, 0.0, -0.334], [-1.573, 2.724, -0.334], [-7.864, 4.54, 0.334], [-9.436, 1.816, 0.334], [-4.718, 4.54, 0.334], [-6.291, 1.816, 0.334], [-1.573, 4.54, 0.334], [-3.145, 1.816, 0.334], [-7.864, 4.54, 2.3], [-9.436, 1.816, 2.3], [-4.718, 4.54, 2.3], [-6.291, 1.816, 2.3], [-1.573, 4.54, 2.3], [-3.145, 1.816, 2.3], [-6.291, 5.448, 2.872], [-7.864, 2.724, 2.872], [-3.145, 5.448, 2.872], [-4.718, 2.724, 2.872], [0.0, 0.0, 2.872], [-1.573, 2.724, 2.872], [-6.29, 5.452, 4.761], [-7.877, 2.731, 4.752], [-3.12, 5.433, 4.778], [-4.707, 2.729, 4.752], [-0.019, -0.013, 4.78], [-1.572, 2.73, 4.794], [-7.868, 4.544, 5.419], [-9.43, 1.803, 5.423], [-4.71, 4.545, 5.413], [-6.294, 1.839, 5.387], [-1.568, 4.529, 5.496], [-3.15, 1.801, 5.418], [-6.286, 0.086, 7.862], [-1.582, 2.546, 7.993], [-6.299, 1.883, 7.315], [0.023, 1.784, 7.376], [-3.173, 1.774, 7.368], [-7.856, 4.562, 7.371], [-4.718, 4.561, 7.362], [-7.874, 2.751, 7.951], [-1.559, 4.501, 7.605], [-4.717, 2.744, 7.929], [-9.35, 0.029, 8.068], [-3.212, 5.457, 8.056], [-6.278, 3.871, 10.304], [-7.908, 2.828, 9.832], [-4.734, 2.806, 9.784], [-1.522, 4.233, 9.958], [-3.12, 5.425, 9.994], [0.018, 0.037, 10.032], [-6.295, 0.25, 9.706], [-4.649, 1.061, 10.756], [-7.805, 1.05, 10.69], [-8.732, 3.856, 11.32], [-3.772, 3.767, 11.268], [-3.258, 1.984, 11.912], [-1.642, 1.195, 11.096], [-1.509, 3.582, 12.674], [-6.331, 4.926, 12.868], [-6.394, 2.23, 12.715], [-3.869, 2.052, 13.719], [-8.91, 5.037, 13.768], [-8.791, 2.257, 13.759], [-3.823, 4.786, 13.885], [-1.616, 3.584, 15.328], [-6.318, 3.505, 15.19], [-1.59, 0.924, 15.215], [-6.377, 0.954, 15.193], [-8.694, 5.009, 16.361], [-3.935, 5.031, 16.45], [-8.668, 2.273, 16.392], [-3.976, 2.286, 16.433], [-1.598, 4.971, 17.801], [-6.306, 4.971, 17.689], [-1.609, 2.226, 17.664], [-6.319, 2.238, 17.727], [-3.932, 3.67, 19.051], [-8.658, 3.668, 18.87], [-3.927, 0.91, 19.005], [-8.67, 0.767, 18.913], [-1.625, 5.126, 20.475], [-6.333, 4.976, 20.292], [-1.554, 2.384, 20.219], [-6.161, 2.231, 20.313]]}}], "notes_on_the_results": {"notes": ["in cell 2 one or more of the contact's atoms have at least four N neighbours, as in their nitride, which the mixed layer's thickness can miss; the barrier is that of this reacted interface", "at electron barriers under 0.21 eV the Fermi level is inside r²SCAN's own conduction band, whose electrons may hold the barrier up", "in 1 of its 2 cells the two crystals have mixed, so the interface isn't abrupt: the barrier there is that of the mixed layer found, and not of the contact's own crystal and face, and the interface energy includes the heat of that reaction, as far as this thin cell and short search let it go", "the search could add or remove atoms at the chemical potentials given, as if from a reservoir, and the interface energy includes what that gained; had the two crystals been their only source, with pure elements left over or the alloy's proportions shifted, the same cells would give 0.45 J/m², or less if those elements reacted in turn"]}, "run_times": ["structure search with the learned potential PET-MAD, 3 runs (148 to 210 atoms): 841 to 1,101 s each on 16 vCPUs (AMD EPYC).", "r²SCAN relaxation in our DFT code, 2 runs (148 to 210 atoms): 341 to 1,018 s each on 16 vCPUs (AMD EPYC).", "r²SCAN single point in our DFT code (210 atoms): 1,421 s on 16 vCPUs (AMD EPYC).", "r²SCAN single point in our DFT code (148 atoms): 226 s on 16 vCPUs (AMD EPYC)."]}